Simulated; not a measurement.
{"formula": "Sr2CaGe2N2", "space_group": "P2_1/m", "property": "optical response and colour of a metal", "method": {"name": "r²SCAN", "program": "dft", "known_error": "In our tests on 21 metals, its reflectance near 633 nm missed the measured one by 4 percentage points in the median, but by 19 to 28 in copper, TiN and AuAl₂, and in an earlier test by 38 in VN."}, "notes": ["The spectrum is that of independent particles, without local fields or spin–orbit coupling. The free electrons' damping isn't calculated, but taken as 0.1 eV. The transitions between bands are smeared by 0.1 eV, and their lifetimes, which would smooth peaks and dips, are left out.", "A reflectance is a flat surface's at normal incidence, and the colour is that of its mirror reflection in daylight. They and ε are means over polarisations. The film is free-standing and has that mean ε, and the sunlight is AM1.5G. The sphere is far smaller than the wavelength, and a value for a range is a mean over photon energy. The dip is the lowest clear local minimum from 390 to 750 nm, and its place is only rough.", "The lowest plasmon is taken as the first energy at which ε₁ rises through zero with an ε₂ under 2, or under 5 if that zero is sharp. The strongest peak of energy loss can lie far higher."], "caution": "Some of these results are doubtful; see the notes after them.", "structure": {"cell": {"a": 8.868, "b": 3.82, "c": 9.42, "beta": 110.7}, "sites": [["Sr", "2e", 0.1248, 0.25, 0.3508], ["Sr", "2e", 0.3184, 0.25, 0.946], ["Ca", "2e", 0.5109, 0.25, 0.6603], ["Ge", "2e", 0.7535, 0.25, 0.3504], ["Ge", "2e", 0.9156, 0.25, 0.9439], ["N", "2e", 0.5636, 0.25, 0.1802], ["N", "2e", 0.675, 0.25, 0.511]], "relaxed_in": "r²SCAN", "starting_structure": "a calculated one, made by putting other elements into a structure from the Materials Project or the Crystallography Open Database and relaxing it with the learned potential PET-OMat"}, "values": {"unscreened_plasma_energy_of_free_electrons_eV": 2.37, "least_unscreened_plasma_energy_over_polarisations_eV": 0.51, "polarisation_of_plasmon_and_onset": "in the direction in which the crystal conducts best", "lowest_plasmon_eV": 1.36, "interband_onset_eV": null, "width_of_clear_window_above_plasmon_eV": 0.27, "reflectance_percent": {"450 nm": 31, "550 nm": 31, "633 nm": 25, "650 nm": 24}, "permittivity_at_633_nm": {"ε1": 8.3, "ε2": 2.6}, "dip_in_reflectance": {"wavelength_nm": 430, "reflectance_percent": 29}, "interband_ε2": {"0.5 eV": 2.8, "0.75 eV": 1.0, "1 eV": 0.11, "1.25 eV": 0.98, "1.5 eV": 1.9, "2 eV": 2.6, "3 eV": 6.1, "5 eV": 5.7}, "colour_CIELAB": {"L*": 62, "a*": -8, "b*": -2, "C*": 8}, "sunlight_absorbed_by_an_opaque_piece_percent": 69, "daylight_through_a_10_nm_film_percent": 55, "width_of_hyperbolic_range_eV": 0.97, "absorption_of_a_small_sphere_in_water_um2_per_um3": {"400 to 700 nm": 9.7, "700 to 1350 nm": 7.8}, "mean_interband_ε2_from_800_to_2500_nm": 1.2}, "ground_state": {"method": "r²SCAN", "program": "dft", "energy_above_hull_meV_per_atom": 22, "magnetic_order": "none"}, "notes_on_the_results": {"notes": ["The free electrons' plasma energy is 2.37 eV (4.0 along b, 0.7 at 13° from c and 0.5 at 33° from a). The plasmon is given for light polarised in the direction in which the crystal conducts best. With the transitions between bands, the lowest plasmon lies at 1.36 eV, where that polarisation's ε₁ rises through zero and ε₂, with the free electrons' part, is 1.3.", "Up to 8 eV, the mean ε₂ of the transitions between bands has local peaks of 8.7 at 2.5 eV and 8.3 at 4.2 eV. For light polarised in the direction in which the crystal conducts best, the ε₂ of the transitions between bands is already over 1 at 0.3 eV, the lowest energy that is looked at, so no onset is given. But it falls under 1 higher up. Counting only energies below 5 eV, it stays there longest from 0.35 eV, and that stretch ends at 1.63 eV. It stays under 1 from the plasmon up to 1.63 eV, which is a clear window of 0.27 eV.", "At 633 nm, depending on the polarisation, the reflectance runs from 20 to 30%, a contrast of 10 points.", "Between 0.5 and 5 eV, a small sphere of it in water absorbs with its most prominent peak at 1.16 eV, where its cross-section for each volume is 33 μm² per μm³ and ε is −3.5 + 1.3i for the polarisation that absorbs most. By 5 eV that cross-section has risen further, to 55. The sphere's plasmon needs ε₁ near −3.5 and a small ε₂.", "From 0.3 eV, the lowest energy that is looked at, to 1.27 eV the crystal is hyperbolic: ε₁ is negative for one polarisation and positive for another, and in both larger in size than ε₂. The loss matters least at 0.85 eV, where ε is −15 + 2.6i along b and 8.5 + 0.09i at 52° from a. Its upper end is set by the negative ε₁, and just beyond it ε is −1.2 + 1.3i along b.", "Its free electrons move almost only along one direction. Such a metal often opens a gap by a Peierls distortion, which needs a larger cell or less symmetry than the relaxation allows."]}, "run_times": {"this_property": ["r²SCAN single point with independent-particle optics (14 atoms, 216 k-points, 108-point k-mesh for the optics, 185 bands, k·p interpolation between the k-points): 61 s on 16 vCPUs (AMD EPYC)."]}}